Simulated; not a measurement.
{"formula": "CuNiF4", "space_group": "P2_1/c", "property": "a calculation that gave no result", "of": {"calculation": "magnetocrystalline anisotropy", "settings": {"functional": "r2SCAN", "self-consistent": false}}, "method": {"name": "magnetocrystalline anisotropy, for the crystal as relaxed in r²SCAN+U (U = 3 eV on Cu and 2.4 eV on Ni)", "program": "dft"}, "notes": ["The remaining notes are on the crystal's structure and ground state.", "In our tests on five chlorides and bromides, the gap in r²SCAN with a U was up to 1.5 eV too narrow. We have tested no fluoride, whose gap may be several eV too narrow.", "r²SCAN+U can choose the wrong magnetic order, or give one to a crystal that really has none.", "Where Cu is beyond divalent, the gap and the moments can be false: r²SCAN with a U gave both to LaCuO₃, whose films are paramagnetic metals (Wang et al., arXiv:2504.07369, 2025)."], "structure": {"cell": {"a": 5.489, "b": 4.601, "c": 5.678, "beta": 110.64}, "sites": [["Cu", "2a", 0, 0, 0], ["Ni", "2d", 0.5, 0, 0.5], ["F", "4e", 0.1594, 0.2061, 0.3758], ["F", "4e", 0.3461, 0.6972, 0.6622]], "relaxed_in": "r²SCAN+U (U = 3 eV on Cu and 2.4 eV on Ni)", "starting_structure": "a guess, made by putting other elements into another crystal's structure, and relaxing or resizing it with learned potentials"}, "ground_state": {"method": "r²SCAN+U", "program": "dft", "energy_above_hull_meV_per_atom": 1, "magnetic_order": "antiferromagnetic"}, "notes_on_the_results": {"notes": ["The anisotropy is not settled, since the spins' response to spin–orbit coupling comes out unstable. An unstable response may be the method's fault, or the calculated collinear order may be no minimum."]}, "run_times": {"this_calculation": ["r²SCAN single point with force-theorem magnetic anisotropy, stopped by an error, 3 runs (12 atoms, 72 k-points, spin-polarised): 22 to 54 s each on 16 vCPUs (AMD EPYC), summing to 1.8 min."]}}